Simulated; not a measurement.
{"material": "amorphous SiO₂/largely crystalline HfO₂ with an oxide layer of 50% Ga and 50% Sc, at 3.6×10¹⁴ cations/cm²", "family": "thinner and thicker dipole layers between amorphous silica and largely crystalline hafnia", "design": {"dopant": "Sc", "codopant": "Ga", "share": 50, "cations": 4}, "added_cations_1e14_per_cm2": {"Ga": 1.81, "Sc": 1.81}, "method": "Learned potentials made this structure. NEP89 quenched the two films, and PET-MAD relaxed them, and then, with every mass set to 25 u, melted the middle of the stack at 5000 K, held it at 3200 K for 4.5 ps, cooled it to 1400 K in 9 ps and then to 100 K, and relaxed it. r²SCAN at 500 eV (PAW, Γ point, dipole correction) then relaxed it for up to 12 steps, towards 0.12 eV/Å. Atoms tagged 0 stayed where the potentials put them, and those tagged 2 moved as one body. The undoped stacks' and crystalline oxides' values were calculated beforehand in the DFT code, with the same PAW files. A threshold shift is the vacuum step of a blank, which is the same stack with a layer of HfO₂, less this stack's. The blank's layer has as many cations as this one. What HSE06 adds to the blank is taken from a blank with eight. No cell was tested for whether bonds still join the silica to the hafnia.", "check_against_measurements": "At this dose the method failed its check. With La, Al and Y, mean shifts from the blank were 0.165 V off, where predicting no shift gives 0.166, though the three came out in the measured order. From the stack with no layer, which wasn't the check's zero, they were 0.05 V off. The measured values were interpolated or scaled from other doses, and the other elements and quantities are unchecked at this one. No measured shift was compared for Ga. Measured with Sc alone, in other stacks: −0.05 V for a whole film of its oxide, with fixed charge taken out (Adachi et al., ECS Transactions 11(4), 157, 2007).", "limits": "There is no silicon channel, gate metal or fixed charge, and the layer was put at the interface by hand. The potentials have no explicit long-range electrostatics. PET-MAD's energies favour large dipoles more than r²SCAN's do, so it probably exaggerates differences between layers. The slab's free faces can set its gap. The melt's height is fixed by an assumed volume for each oxide, which the added thickness mostly repeats.", "note": "This is one small glass. Its step scatters from glass to glass by 0.6 to 1.2 V, depending on the layer, so only the mean of many is a prediction. A state's shares are as the DFT code divides it among the atoms, and another division would give other shares.", "zero_of_the_shifts": "The blank only adds HfO₂ to HfO₂, which should shift nothing, yet its vacuum step lies 0.21 ± 0.05 V from that of the stack with no layer, for an unknown cause. So the zero of these shifts is unsure by about that much, and those from the blank were mostly more negative than the measured ones. This layer's mean shift is negative from the blank and positive from the stack with no layer, so the calculation doesn't show which way it moves a threshold.", "threshold_shift_of_all_cells_V": {"mean": -0.055, "standard_error": 0.077, "cells": 127, "mean_from_the_stack_with_no_layer": 0.153}, "r2SCAN": {"vacuum_step_hafnia_less_silica_eV": -0.858, "slab_gap_eV": 3.964, "highest_filled_state_shares": {"Si": 0.0, "O": 0.95, "Hf": 0.05, "Sc": 0.0, "Ga": 0.0}, "lowest_empty_state_shares": {"Si": 0.02, "O": 0.19, "Hf": 0.01, "Sc": 0.79, "Ga": 0.0}, "threshold_shift_V": -0.7, "largest_force_left_eV_per_angstrom": 0.052, "dopants": {"Ga": {"effective_coordination_number": 3.86, "oxygen_bond_angstrom": 1.846, "share_of_its_oxygens_on_Si": 0.71, "share_of_its_oxygens_on_Hf": 0.43}, "Sc": {"effective_coordination_number": 3.98, "oxygen_bond_angstrom": 2.036, "share_of_its_oxygens_on_Si": 0.78, "share_of_its_oxygens_on_Hf": 0.44}}, "Si_O_Si_bridges": 39, "oxygens_on_one_Si": 17, "O_O_bonds": 0}, "structure_from_the_learned_potentials": {"cell_angstrom": [10.5, 10.5, 28.0], "elements": "Si O Si O Si O Si Si O O O Si O Si O O O Si O O O O Si O Si O O O O Si O O O O O O Si Si Si Si Si O O O O O Si O O O O O O O O O Si O O O Si Si O O O Si O Si O O Si Si O O Hf Hf O O Hf O Hf O O O O Hf Hf O Hf O Hf O O Hf O O O O O Hf O Hf O O O O Hf O O O O Hf O O Hf O O Hf Hf O O Hf O Hf Hf O Hf O O O Hf O O O Hf O O O O O O Hf Hf O Sc Sc O O Ga O O Ga O O", "tags": "0101000011111101111111011001100100101110100001111000001000010100110100101212211221211221122211122111212111112212111122111222121212212212221212221111111111", "positions_angstrom": [[3.743, 9.258, 7.482], [3.739, 4.339, 10.757], [0.996, 9.025, 6.641], [5.062, 2.201, 11.386], [5.669, 6.847, 7.648], [3.729, 0.395, 7.696], [1.188, 6.043, 6.321], [9.689, 3.949, 6.09], [7.477, 8.64, 13.572], [4.134, 6.178, 16.946], [9.368, 4.213, 12.231], [8.692, 1.378, 9.527], [1.31, 7.597, 10.607], [0.35, 4.471, 11.711], [6.398, 7.084, 9.073], [9.206, 6.67, 13.276], [5.761, 1.635, 13.984], [0.178, 6.35, 13.873], [0.347, 4.619, 10.109], [8.888, 0.228, 10.61], [4.398, 3.85, 13.509], [1.486, 3.395, 12.19], [3.985, 4.706, 6.443], [8.81, 0.959, 13.186], [5.474, 2.743, 12.854], [5.349, 4.508, 5.517], [6.988, 3.467, 7.351], [8.557, 2.797, 10.312], [3.758, 9.034, 13.701], [10.188, 5.199, 8.756], [9.614, 4.097, 7.717], [0.586, 0.882, 11.797], [8.946, 6.193, 9.04], [3.477, 3.138, 6.681], [1.036, 5.749, 12.522], [4.702, 2.614, 8.763], [7.621, 4.201, 15.976], [8.587, 8.014, 12.594], [4.046, 2.804, 10.27], [4.295, 1.884, 7.378], [8.0, 3.844, 11.422], [2.595, 9.152, 6.333], [4.532, 5.652, 7.693], [8.241, 4.316, 5.384], [0.747, 9.041, 8.251], [2.82, 1.377, 13.167], [3.93, 7.853, 14.758], [7.958, 7.598, 11.143], [9.763, 9.111, 12.381], [8.18, 1.117, 6.346], [0.695, 7.567, 5.974], [9.844, 1.242, 8.356], [0.072, 10.287, 6.152], [0.232, 5.026, 5.504], [2.682, 1.896, 10.478], [2.716, 5.594, 5.918], [6.854, 4.629, 6.199], [5.634, 1.477, 6.566], [7.288, 1.22, 8.757], [6.939, 3.394, 12.533], [9.772, 1.103, 6.704], [9.631, 0.189, 12.064], [5.046, 8.304, 7.146], [3.22, 8.6, 8.875], [7.301, 5.097, 10.671], [7.646, 6.526, 9.979], [6.85, 6.189, 6.709], [1.701, 8.334, 9.348], [0.929, 5.877, 7.932], [10.278, 2.436, 5.906], [1.914, 1.778, 11.929], [7.044, 1.832, 7.261], [8.763, 5.243, 16.577], [3.132, 2.956, 20.603], [5.835, 1.282, 17.233], [1.883, 6.448, 22.189], [5.986, 4.702, 22.613], [1.01, 6.677, 17.356], [3.377, 10.117, 18.362], [0.736, 4.699, 22.616], [1.883, 2.95, 22.189], [4.537, 1.328, 18.928], [8.381, 2.95, 20.603], [2.44, 4.003, 16.351], [6.271, 4.953, 15.52], [9.795, 8.198, 21.085], [7.133, 2.951, 22.19], [0.365, 5.148, 14.911], [3.23, 3.12, 18.319], [0.738, 8.199, 22.609], [4.545, 8.202, 21.085], [5.66, 9.952, 20.8], [4.216, 4.758, 19.035], [4.309, 4.645, 15.587], [10.218, 2.75, 17.077], [0.738, 1.201, 22.612], [8.38, 6.453, 20.603], [9.754, 1.013, 18.935], [1.698, 4.531, 18.636], [5.632, 7.642, 17.474], [3.179, 4.704, 22.561], [8.527, 6.436, 18.335], [0.409, 6.447, 20.8], [4.658, 2.952, 16.787], [4.045, 8.11, 18.826], [2.954, 8.297, 16.01], [8.24, 9.801, 18.301], [9.312, 8.181, 18.994], [0.411, 2.951, 20.799], [3.129, 9.95, 20.601], [6.116, 9.576, 18.022], [9.796, 4.698, 21.086], [9.468, 4.687, 18.938], [7.2, 3.218, 17.26], [0.526, 0.85, 17.239], [9.71, 9.825, 16.846], [8.43, 1.204, 22.561], [1.882, 9.949, 22.186], [0.973, 8.527, 16.29], [1.543, 9.494, 18.042], [2.128, 1.423, 18.256], [9.796, 1.201, 21.085], [5.987, 1.2, 22.615], [7.131, 6.451, 22.188], [8.687, 2.759, 18.522], [3.18, 8.201, 22.56], [2.828, 6.221, 18.527], [3.18, 1.202, 22.554], [5.462, 8.016, 15.447], [8.427, 4.702, 22.558], [4.545, 4.702, 21.086], [6.639, 6.264, 18.415], [8.431, 8.201, 22.561], [8.38, 9.952, 20.604], [0.527, 4.662, 16.83], [5.659, 2.951, 20.801], [3.13, 6.451, 20.603], [5.988, 8.203, 22.612], [7.348, 1.174, 18.576], [0.407, 9.95, 20.799], [8.224, 3.141, 14.945], [4.548, 1.201, 21.084], [7.134, 9.951, 22.19], [5.659, 6.453, 20.798], [3.134, 5.049, 12.457], [3.209, 0.162, 14.663], [3.707, 6.301, 14.193], [7.726, 8.068, 16.865], [7.146, 8.959, 15.285], [0.706, 7.713, 14.511], [7.166, 0.293, 15.792], [7.601, 1.53, 14.369], [4.176, 0.212, 16.559], [1.387, 0.055, 15.571]]}, "structure_after_r2SCAN": {"cell_angstrom": [10.5, 10.5, 28.0], "elements": "Si O Si O Si O Si Si O O O Si O Si O O O Si O O O O Si O Si O O O O Si O O O O O O Si Si Si Si Si O O O O O Si O O O O O O O O O Si O O O Si Si O O O Si O Si O O Si Si O O Hf Hf O O Hf O Hf O O O O Hf Hf O Hf O Hf O O Hf O O O O O Hf O Hf O O O O Hf O O O O Hf O O Hf O O Hf Hf O O Hf O Hf Hf O Hf O O O Hf O O O Hf O O O O O O Hf Hf O Sc Sc O O Ga O O Ga O O", "tags": "0101000011111101111111011001100100101110100001111000001000010100110100101212211221211221122211122111212111112212111122111222121212212212221212221111111111", "positions_angstrom": [[3.743, 9.258, 7.482], [3.805, 4.221, 10.795], [0.996, 9.025, 6.641], [5.141, 2.033, 11.322], [5.669, 6.847, 7.648], [3.729, 0.395, 7.696], [1.188, 6.043, 6.321], [9.689, 3.949, 6.09], [7.636, 8.571, 13.505], [4.338, 5.893, 16.828], [9.408, 4.185, 12.171], [8.697, 1.315, 9.519], [1.292, 7.547, 10.57], [0.403, 4.334, 11.641], [6.398, 7.084, 9.073], [9.335, 6.561, 13.267], [5.917, 1.396, 13.859], [0.328, 6.193, 13.783], [0.38, 4.532, 10.048], [8.892, 0.107, 10.539], [4.478, 3.591, 13.471], [1.476, 3.204, 12.129], [3.985, 4.706, 6.443], [9.011, 0.791, 13.098], [5.58, 2.547, 12.787], [5.349, 4.508, 5.517], [6.988, 3.467, 7.351], [8.622, 2.715, 10.32], [3.957, 8.798, 13.615], [10.188, 5.199, 8.756], [9.614, 4.097, 7.717], [0.682, 0.676, 11.596], [8.946, 6.193, 9.04], [3.477, 3.138, 6.681], [1.142, 5.604, 12.411], [4.702, 2.614, 8.763], [7.836, 3.923, 15.842], [8.708, 7.879, 12.545], [4.098, 2.704, 10.275], [4.295, 1.884, 7.378], [8.038, 3.784, 11.384], [2.595, 9.152, 6.333], [4.532, 5.652, 7.693], [8.241, 4.316, 5.384], [0.747, 9.041, 8.251], [2.87, 1.182, 13.065], [4.124, 7.618, 14.675], [7.967, 7.471, 11.158], [9.892, 8.935, 12.231], [8.18, 1.117, 6.346], [0.695, 7.567, 5.974], [9.844, 1.242, 8.356], [0.072, 10.287, 6.152], [0.232, 5.026, 5.504], [2.746, 1.789, 10.413], [2.716, 5.594, 5.918], [6.854, 4.629, 6.199], [5.634, 1.477, 6.566], [7.288, 1.22, 8.757], [6.992, 3.296, 12.486], [9.772, 1.103, 6.704], [9.737, 0.008, 11.932], [5.046, 8.304, 7.146], [3.22, 8.6, 8.875], [7.3, 5.001, 10.602], [7.63, 6.461, 9.964], [6.85, 6.189, 6.709], [1.703, 8.333, 9.352], [0.929, 5.877, 7.932], [10.278, 2.436, 5.906], [1.96, 1.612, 11.841], [7.044, 1.832, 7.261], [8.981, 4.956, 16.436], [3.366, 2.627, 20.455], [6.051, 1.015, 17.112], [2.117, 6.119, 22.042], [6.22, 4.374, 22.466], [1.208, 6.378, 17.239], [3.615, 9.796, 18.199], [0.97, 4.37, 22.468], [2.117, 2.621, 22.042], [4.767, 1.004, 18.791], [8.615, 2.621, 20.456], [2.641, 3.69, 16.197], [6.478, 4.666, 15.393], [10.029, 7.869, 20.938], [7.367, 2.622, 22.042], [0.561, 4.962, 14.781], [3.434, 2.809, 18.199], [0.972, 7.87, 22.462], [4.779, 7.873, 20.937], [5.894, 9.623, 20.652], [4.43, 4.446, 18.888], [4.518, 4.358, 15.502], [10.435, 2.452, 16.929], [0.972, 0.872, 22.465], [8.614, 6.124, 20.455], [9.981, 0.698, 18.792], [1.917, 4.223, 18.482], [5.854, 7.316, 17.352], [3.413, 4.375, 22.414], [8.758, 6.12, 18.206], [0.643, 6.118, 20.652], [4.877, 2.68, 16.682], [4.288, 7.788, 18.7], [3.167, 8.024, 15.948], [8.467, 9.491, 18.184], [9.557, 7.865, 18.845], [0.645, 2.622, 20.651], [3.363, 9.621, 20.454], [6.333, 9.264, 17.879], [10.03, 4.37, 20.939], [9.702, 4.367, 18.786], [7.434, 2.924, 17.119], [0.754, 0.566, 17.102], [9.934, 9.53, 16.713], [8.664, 0.875, 22.413], [2.116, 9.62, 22.039], [1.168, 8.238, 16.215], [1.766, 9.204, 17.934], [2.362, 1.107, 18.115], [10.03, 0.872, 20.938], [6.221, 0.872, 22.467], [7.365, 6.122, 22.041], [8.914, 2.443, 18.377], [3.414, 7.872, 22.412], [3.041, 5.918, 18.405], [3.414, 0.873, 22.407], [5.67, 7.725, 15.329], [8.661, 4.373, 22.41], [4.779, 4.373, 20.938], [6.872, 5.946, 18.27], [8.665, 7.872, 22.414], [8.614, 9.623, 20.456], [0.747, 4.366, 16.682], [5.893, 2.622, 20.653], [3.364, 6.122, 20.455], [6.222, 7.874, 22.464], [7.58, 0.866, 18.436], [0.641, 9.621, 20.652], [8.422, 2.883, 14.785], [4.782, 0.872, 20.936], [7.368, 9.622, 22.043], [5.893, 6.124, 20.65], [3.201, 4.868, 12.494], [3.401, -0.054, 14.528], [3.878, 6.072, 14.111], [7.953, 7.774, 16.735], [7.322, 8.725, 15.233], [0.938, 7.531, 14.383], [7.351, 0.06, 15.68], [7.759, 1.277, 14.259], [4.401, -0.055, 16.406], [1.621, -0.224, 15.462]]}, "run_times": ["melt and quench of 2 cells with the learned potential PET-MAD, 64 runs (154 atoms): 1,962 to 5,348 s each on 4 vCPUs (AMD EPYC, Intel Xeon).", "r²SCAN relaxation, 128 runs (154 atoms): 89 to 797 s each on 16 vCPUs (AMD EPYC, Intel Xeon).", "HSE06 single point, 4 runs (154 atoms): 390 to 873 s each on 16 vCPUs (AMD EPYC, Intel Xeon)."]}